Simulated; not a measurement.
{"formula": "LaHg3", "space_group": "P6_3/mmc", "property": "electric field gradients and quadrupole couplings", "method": {"name": "r²SCAN", "program": "our DFT code", "known_error": "These runs use's own PAW data, which differ from the ground state's."}, "notes": ["The gradients are for atoms at rest. Vzz is the tensor's principal value of largest size. A coupling is the size of eQVzz/h, for the isotope's tabulated quadrupole moment Q (Stone, IAEA, INDC(NDS)-0833, 2021).", "Spin–orbit coupling is left out, which can move the gradients at and beside Hg. In our tests it moved some heavy elements' by next to nothing, and Bi's in Bi₂Se₃ by over half.", "We haven't compared a gradient at Hg with measurement, so the known error doesn't cover it."], "caution": "Some of these results are doubtful; see the notes after them.", "structure": {"cell": {"a": 6.905, "c": 5.028}, "sites": [["La", "2c", "1/3", "2/3", 0.25], ["Hg", "6h", 0.8402, 0.6804, 0.25]], "relaxed_in": "r²SCAN", "starting_structure": "a calculated one from the Materials Project"}, "values": {"sites": {"La": {"Vzz_1e21_V_per_m2": 2.42, "asymmetry": 0.0, "isotope": "139La", "quadrupole_coupling_size_MHz": 12.1, "highest_NQR_line_MHz": 2.59}, "Hg": {"Vzz_1e21_V_per_m2": -12.7, "asymmetry": 0.92, "Vzz_axis": "at right angles to c (towards a neighbouring La)", "isotope": "201Hg", "quadrupole_coupling_size_MHz": 119, "highest_NQR_line_MHz": 67.2}}}, "ground_state": {"method": "r²SCAN", "program": "our DFT code", "energy_above_hull_meV_per_atom": 0, "magnetic_order": "none"}, "notes_on_the_results": {"notes": ["At La, a coarser mesh of k-points may change the gradient by up to a quarter, or by 0.04 × 10²¹ V/m² where it is small.", "Where the asymmetry is near 1, Vzz's sign and axis say little.", "The remaining notes are on the crystal's structure and ground state.", "Only estimates put some other structures of this formula higher, so one may still be lower. They rest partly on a stored DFT result in VASP's r²SCAN, shifted by a fit to the scale of our DFT code's r²SCAN, and partly on a structure that a learned potential relaxed, and DFT didn't."]}, "run_times": {"this_property": ["Our DFT code, r²SCAN single point with electric field gradients (8 atoms, 2,304 k-points): 80 s on 4 vCPUs (Intel Xeon).", "Our DFT code, r²SCAN single point with electric field gradients on a coarser k-mesh as a check (8 atoms, 1,053 k-points): 97 s on 4 vCPUs (Intel Xeon).", "Together these used 12 vCPU-minutes."]}}